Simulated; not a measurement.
{"formula": "NiZn", "space_group": "P4/mmm", "property": "optical response and colour of a metal", "method": {"name": "r²SCAN", "program": "dft", "known_error": "In our tests on 21 metals, its reflectance near 633 nm missed the measured one by 4 percentage points in the median, but by 19 to 28 in copper, TiN and AuAl₂, and in an earlier test by 38 in VN."}, "notes": ["The spectrum is that of independent particles, without local fields or spin–orbit coupling. The free electrons' damping isn't calculated, but taken as 0.1 eV. The transitions between bands are smeared by 0.1 eV, and their lifetimes, which would smooth peaks and dips, are left out.", "A reflectance is a flat surface's at normal incidence, and the colour is that of its mirror reflection in daylight. They and ε are means over polarisations. The film is free-standing and has that mean ε, and the sunlight is AM1.5G. The sphere is far smaller than the wavelength, and a value for a range is a mean over photon energy.", "The lowest plasmon is taken as the first energy at which ε₁ rises through zero with an ε₂ under 2, or under 5 if that zero is sharp. The strongest peak of energy loss can lie far higher. Over 8 eV ε₁ often grazes zero, so the plasmon can be many eV wide, and another zero could have counted. Its energy hasn't been tested against measurement.", "The remaining notes are on the crystal's structure and ground state.", "A real form can lie above another if it is made at high pressure or temperature. DFT can also misrank two forms, as r²SCAN puts rutile above anatase, and hcp Co above bcc."], "caution": "The crystal's structure or ground state is in some doubt; see the notes after the results.", "structure": {"cell": {"a": 2.898, "c": 2.753}, "sites": [["Ni", "1a", 0, 0, 0], ["Zn", "1d", 0.5, 0.5, 0.5]], "relaxed_in": "r²SCAN", "starting_structure": "a calculated one from the Open Quantum Materials Database"}, "values": {"unscreened_plasma_energy_of_free_electrons_eV": 6.32, "least_unscreened_plasma_energy_over_polarisations_eV": 5.39, "polarisation_of_plasmon_and_onset": "across c", "lowest_plasmon_eV": 13.72, "interband_onset_eV": null, "reflectance_percent": {"450 nm": 43, "550 nm": 58, "633 nm": 60, "650 nm": 61}, "permittivity_at_633_nm": {"ε1": -7.1, "ε2": 14}, "interband_ε2": {"0.5 eV": 29, "0.75 eV": 19, "1 eV": 18, "1.25 eV": 20, "1.5 eV": 19, "2 eV": 13, "3 eV": 5.6, "5 eV": 6.7}, "plasmonic_quality_−ε1/ε2_at_633_nm": 0.49, "colour_CIELAB": {"L*": 80, "a*": -3, "b*": 14, "C*": 14}, "sunlight_absorbed_by_an_opaque_piece_percent": 37, "daylight_through_a_10_nm_film_percent": 35, "width_of_hyperbolic_range_eV": 0.0, "absorption_of_a_small_sphere_in_water_um2_per_um3": {"400 to 700 nm": 28, "700 to 1350 nm": 5.7}, "mean_interband_ε2_from_800_to_2500_nm": 20}, "ground_state": {"method": "r²SCAN", "program": "dft", "energy_above_hull_meV_per_atom": 11, "magnetic_order": "none"}, "notes_on_the_results": {"notes": ["The free electrons' plasma energy is 6.32 eV (6.7 across c and 5.4 along c). The plasmon is given for light polarised across c, where the crystal conducts best. That polarisation's ε₁ first rises through zero at 2.99 eV, but with an ε₂ of 5.6 that is too damped to count as a plasmon. The lowest zero that is sharp, or has little loss, is the plasmon at 13.72 eV.", "Up to 8 eV, the mean ε₂ of the transitions between bands has local peaks of 20 at 4.0 eV and 6.0 at 6.4 eV. For light polarised across c, the ε₂ of the transitions between bands is already over 1 at 0.3 eV, the lowest energy that is looked at, so no onset is given. A clear window, in which it stays under 1 just above the plasmon, is looked for only where the plasmon lies under 5 eV.", "Between 0.5 and 5 eV, a small sphere of it in water absorbs with its most prominent peak at 2.84 eV, where its cross-section for each volume is 42 μm² per μm³ and ε is −1.4 + 6.2i for the polarisation that absorbs most. By 5 eV that cross-section has risen further, to 80. The sphere's plasmon needs ε₁ near −3.5 and a small ε₂.", "From 6.33 eV to 6.90 eV, ε₁ is negative for one polarisation and positive for another, and that is the widest of several such stretches. But to count as hyperbolic it has to be larger in size than ε₂ in both, and no such range is 0.05 eV wide. Within that stretch it comes nearest at 6.52 eV, where ε is −0.31 + 6.1i across c and 0.29 + 5.7i along c.", "The remaining notes are on the crystal's structure and ground state.", "The crystal's relaxation began in space group Pmma with 4 atoms in the primitive cell, and ended within 0.03 Å of the higher symmetry of space group P4/mmm.", "The crystal lies 11 meV per atom above another structure of this formula, one from the Materials Project in space group P4/mmm too, with much the same sites.", "The lower structure of this formula is probably the crystal itself, calculated on other k-points, so the energy above the hull may be only their error."]}, "run_times": {"this_property": ["r²SCAN single point with independent-particle optics (2 atoms, 2,420 k-points, 1,210-point k-mesh for the optics, 30 bands, k·p interpolation between the k-points): 28 s on 4 vCPUs (Intel Xeon)."]}}